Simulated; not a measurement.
{"formula": "PtSe2", "space_group": "P-3m1", "property": "relaxed structure and ground state", "method": {"name": "r²SCAN", "program": "ABINIT 10.8.3", "in_general": "The crystal is relaxed with density functional theory in ABINIT, a plane-wave PAW code, using r²SCAN, a meta-GGA functional, with spin. DFT starts from a learned potential's guess (PET-MAD or PET-OMat) where that lies near the starting structure, and from the starting structure too where the guess goes far. A few collinear magnetic orders are tried wherever a moment survives, and the relaxation keeps the starting symmetry unless such an order lowers it. All this is at 0 K, for perfectly ordered crystals, without zero-point energy, spin–orbit coupling, a Hubbard U or long-range dispersion forces. ABINIT's PAW files are the JTH set, which was made with PBE."}, "values": {"volume_Å3_per_atom": 23.16, "density_g_per_cm3": 8.44, "formation_energy_eV_per_atom": -0.442, "band_gap_eV": 0.48, "least_direct_gap_eV": 0.81, "magnetic_order": "none"}, "structure": {"cell": {"a": 3.721, "c": 5.793}, "sites": [["Pt", "1a", 0, 0, 0], ["Se", "2d", "1/3", "2/3", 0.2266]], "relaxed_in": "r²SCAN", "starting_structure": "a measured one from the Crystallography Open Database", "before_relaxation": {"space_group": "P-3m1", "cell": {"a": 3.731, "c": 5.072}, "sites": [["Pt", "1a", 0, 0, 0], ["Se", "2d", "1/3", "2/3", 0.25]]}}, "measured": ["Measured at an unlisted temperature: a = 3.731 Å and c = 5.072 Å (Zeitschrift für Physikalische Chemie, Abteilung B: Chemie der Elementarprozesse, Aufbau der Materie 2, 349, 1929; COD 1539198). Cells that old were often given in kX units, and so may be 0.2% too short. The relaxed volume is 13.6% larger. In the measured cell, the relaxed fractional coordinates put every atom within 0.12 Å of its measured place."], "notes_on_the_results": {"notes": ["Relaxed PtSe₂: space group P-3m1, 3 atoms in the primitive cell, 23.16 Å³ per atom, 8.44 g/cm³", "Neighbours: Pt has 6 Se at 2.52 Å [PtSe₆ octahedron, angles 85 to 95°]. Se has 3 Pt at 2.52 Å. The shortest Pt–Pt distance is 3.72 Å.", "The strongest bonds, judged by their lengths, form layers, and the shortest contact between those is Se–Se at 3.83 Å.", "Formation energy: −0.442 eV per atom, from fcc Pt (space group Fm-3m) and trigonal Se (space group P3_121).", "Magnetism: no moments survive from a start with parallel spins.", "Band gap (r²SCAN): 0.48 eV, indirect, from a point near k = (0.01, 0.1, 0.04) to a point near k = (0, 0.27, 0.32). The least direct gap is 0.81 eV, at a point near k = (0, 0.25, 0.28). Here k is in the reciprocal axes of the conventional cell."]}, "run_times": {"this_calculation": ["ABINIT, r²SCAN single point, 2 runs (3 atoms): 45 s (384 k-points) and 47 s (100 k-points, spin-polarised, light settings) on 16 vCPUs (AMD EPYC).", "The learned potential PET-OMat, finite-difference Hessian to precondition DFT's relaxation, 2 runs (3 atoms): 9 s each on 4 vCPUs (AMD EPYC).", "ABINIT, r²SCAN relaxation, 2 runs (3 atoms): 92 s (144 k-points, 4 steps) and 2.0 min (320 k-points, 3 steps) on 16 vCPUs (AMD EPYC).", "ABINIT, r²SCAN single point with band energies (3 atoms, 320 k-points, bands at 340 k-points): 89 s on 16 vCPUs (AMD EPYC).", "Together these used 1.8 vCPU-hours."]}}